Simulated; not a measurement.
{"step": "Rh(CH2CHCH2)(CH2CHCH)* → Rh(CH2CHCH2)* + CH2CHCH*", "face": "RhAl(110)", "about": "Part of a network of reactions for the thermal atomic layer deposition of RhAl on itself. The slab was cut from the crystal at rev-vdW-DF2's lattice (a = 2.990 Å), and is 6.4 Å thick, with its lowest 50% of atoms held and Al and Rh outermost. In rev-vdW-DF2 it had the lowest surface energy of 8 endings of 5 low-index faces that aren't polar, each in its smallest cell, at chemical potentials midway between those of the film's equilibria with its two neighbouring solids. In rev-vdW-DF2's tests of this slab with Cl, CO and an adatom, a finer k-mesh than the energies' moved an energy of adsorption by up to 0.04 eV (2.3%), a wider cell (where the site was the same) by 0.009 eV (0.5%), and more held layers by 0.06 eV (3.7%), where the percentages are of those energies' mean size.", "method": "Plane-wave PAW DFT in our DFT code. rev-vdW-DF2 made the structures and vibrations, from starts that learned potentials proposed, and r²SCAN+rVV10, optB88-vdW and RPBE are single points on those structures. optB88-vdW is close kin to rev-vdW-DF2, so their agreement shows little, and RPBE has no dispersion, so it binds large fragments too weakly. A star marks what is adsorbed. Each fragment is alone in its cell on a clean face, where a film that grows is crowded and rough. Energies are electronic, with no zero-point energy unless they say so. The slab is Al32Rh32, with its lowest 32 atoms held, in a cell of 1.01 nm² by 25 Å, with a dipole correction. Its k-mesh is 2×2 shifted for structures and 3×3 for energies, which are extrapolated from a Gaussian smearing of 0.2 eV. Each energy had a search for lower electronic states. rev-vdW-DF2's also tested for a magnet, and the other methods have spin only where it found one. Wavenumbers are with the slab held still, so by the reduced mass the stretch of a bond to one of its atoms is too low, by up to about half where that atom is much the lighter. Reactants and products are each at their lowest found, and apart, from runs that aren't among those timed here. Atoms count as bonded within 1.22 times the sum of their covalent radii plus 0.1 Å, and hollows of different stacking aren't told apart.", "search": "The learned potential PET-MAD began 32 scans, and refined the lowest, which it also tried at 24 other places. Another learned potential climbed from 32 copies of the lowest tops. DFT tried 3 of the lowest paths, and a lower one may exist. Moves between sites and conformers are taken to be faster than the step. One calculator jumped between all these structures, which is the likely cause of any warning on its trajectory's energy.", "known_errors": ["Against 15 barriers of small molecules on Ru, Rh, Ir and NiAl, derived from measurements (three are those of functionals that match molecular beams, one of them RPBE), the mean absolute error was 0.41 eV (46% of the mean size) in rev-vdW-DF2, 0.50 (55%) in r²SCAN+rVV10, 0.35 (39%) in optB88-vdW and 0.16 (18%) in RPBE. On average rev-vdW-DF2 put the 7 from the gas 0.56 eV (77%) too low, the 5 splittings on the surface 0.29 eV (31%) too low and the 3 recombinations 0.28 eV (22%) too high. In rev-vdW-DF2, 29 differences between them of over 0.2 eV (0.87 on average) were 58% off, and 86% had the right sign. So rev-vdW-DF2 missed our pass mark (0.2 eV and 25%, with differences under 50% off and 85% right in sign). RPBE met it. Trends between faces are barely tested. No measured case had a halogen, a precursor or a large ligand, or was on Mo or a silicide.", "In all 26 whole reactions that were checked against tabulated enthalpies (of metal halides, carbonyls and RuO₄), all four methods put the way from the gaseous precursor to the film too far uphill, by a mean 1.6 to 1.9 eV a molecule (47% to 57% of the mean size). Their spread doesn't show this error, and how it's shared among the steps is unknown.", "A random 162 steps were searched again on PET-MAD alone, about three times as hard and from another seed. In rev-vdW-DF2 its top was over 0.1 eV lower (about 14% of a typical barrier) in 24, and that much higher in 11. Only 10 of the lower ones were converged saddles that lead to the products, and those were at most 0.5 eV lower.", "As a test of the program alone, VASP made r²SCAN+rVV10 single points on the same structures for 1099 steps of smaller fragments without spin. Its barriers differed from our DFT code's by a mean 0.004 eV (0.6% of their mean size), and by at most 0.03."], "outcome": "On the lowest proposed path DFT found no saddle, and its start relaxed straight to the products. The top is no stationary point: DFT relaxed it with its reacting coordinates held where PET-MAD's path was highest, and with springs on any other bond within the adsorbate that was about to part.", "top_above_the_reactants_eV": {"r²SCAN+rVV10": 1.12, "optB88-vdW": 1.11, "RPBE": 1.01}, "reaction_energy_eV": {"rev-vdW-DF2": 1.11, "r²SCAN+rVV10": 1.1, "optB88-vdW": 1.07, "RPBE": 0.91, "range": "0.20 eV, 19% of their mean size (0.04 eV without RPBE)", "signs": "agree"}, "rates": {"about": "By transition-state theory, at kT/h over the highest in free energy of the top and the two sides, with no tunnelling, diffusion or count of equivalent paths. Where two fragments meet, a constant is per site, and is to be multiplied by both coverages. The adsorbate's atoms vibrate harmonically on a rigid slab, with imaginary modes and those under 50 cm⁻¹ raised to that, which understates the entropy of what is loosely bound.", "°C": [200, 300, 400], "forward": {"rev-vdW-DF2_zero_point_change_to_the_top_eV": -0.06, "rev-vdW-DF2_prefactor_over_the_top_at_300_°C_per_s": "1.0e+13", "log10_rate_constant_per_s": {"rev-vdW-DF2": [1.5, 3.5, 5.0], "r²SCAN+rVV10": [1.7, 3.7, 5.2], "optB88-vdW": [1.9, 3.8, 5.2], "RPBE": [2.9, 4.7, 6.0], "range": [1.4, 1.2, 1.0], "range_without_RPBE": [0.4, 0.3, 0.2]}}, "backward": {"rev-vdW-DF2_zero_point_change_to_the_top_eV": -0.02, "rev-vdW-DF2_prefactor_over_the_top_at_300_°C_per_s": "3.8e+12", "log10_rate_constant_per_s": {"rev-vdW-DF2": [12.4, 12.5, 12.5], "r²SCAN+rVV10": [12.6, 12.6, 12.6], "optB88-vdW": [12.4, 12.4, 12.5], "RPBE": [11.7, 11.9, 12.0], "range": [0.9, 0.7, 0.6], "range_without_RPBE": [0.2, 0.2, 0.1]}}}, "in_rev-vdW-DF2": {"apart": {"Rh(CH2CHCH2)(CH2CHCH)*": "Rh to 2 Al and 2 Rh; C to 1 Rh (×3)", "Rh(CH2CHCH2)*": "Rh to 2 Al and 1 Rh", "CH2CHCH*": "C to 1 Al and 1 Rh (×2); C to 1 Al"}, "along_the_path": {"top": {"eV_against_the_top_on_the_structures_mesh": 0.0, "parting_Rh1–C10_Å": 2.8, "bonded": "Rh to 2 Al and 2 Rh; C to 1 Al and 1 Rh (×2); C to 1 Al"}, "after": {"eV_against_the_top_on_the_structures_mesh": -0.02, "parting_Rh1–C10_Å": 3.01, "bonded": "Rh to 2 Al and 2 Rh; C to 1 Al and 1 Rh (×2); C to 1 Al"}}, "at_the_top": {"bonds_to_the_slab_Å": {"Rh1–Al(s)": [2.37, 2.55], "Rh1–Rh(s)": [2.65, 3.14], "C10–Rh(s)": [2.1], "C10–Al(s)": [2.23], "C12–Al(s)": [2.39], "C14–Rh(s)": [2.32], "C14–Al(s)": [2.36]}, "own_bonds_Å": {"Rh1–C2": 2.16, "Rh1–C5": 2.12, "C2–C5": 1.42, "Rh1–C7": 2.16, "C5–C7": 1.42, "C10–C12": 1.39, "C12–C14": 1.47}, "bader_charge_e": -1.53, "bader_charges_e": {"Rh1": -0.52, "C2": -0.11, "C5": -0.05, "C7": -0.11, "C10": -0.47, "C12": -0.16, "C14": -0.35}, "work_function_eV": {"clean": 5.05, "with_it": 4.11}, "d_band_centre_of_the_bonded_atoms_when_clean_eV": -1.61, "largest_move_of_a_slab_atom_Å": 0.11, "wavenumbers_cm-1": "51 54 67 80 119 129 154 168 214 289 345 362 367 398 403 507 522 618 695 716 727 868 875 897 902 932 953 1000 1007 1061 1167 1176 1203 1249 1368 1384 1407 1446 1467 2774 2906 2986 3002 3012 3033 3057 3086 3109", "structure_Å": "Rh1 0.00 0.00 1.81; C2 1.16 -1.41 2.96; H3 1.95 -1.98 2.48; H4 0.38 -2.01 3.44; C5 1.41 -0.08 3.40; H6 2.36 0.41 3.18; C7 0.29 0.66 3.85; H8 0.38 1.73 4.02; H9 -0.52 0.15 4.38; C10 -2.71 0.65 1.63; H11 -2.77 -0.35 2.09; C12 -3.60 1.55 2.19; H13 -4.28 1.20 2.97; C14 -3.70 2.98 1.82; H15 -2.72 3.47 2.00; H16 -4.42 3.54 2.43; Al(s) -0.67 -1.63 -0.02; Al(s) 1.11 0.99 -0.03; Rh(s) -1.59 0.84 -0.13; Rh(s) 1.92 -1.53 -0.15; Al(s) -4.17 0.89 -0.04; Al(s) -2.38 3.31 -0.10; Rh(s) -4.94 3.38 -0.10"}}, "notes": ["Another path has a saddle in rev-vdW-DF2, at +0.26 eV from this top."], "run_times": ["a search for a fragment's poses with the learned potential PET-MAD (80 atoms): 939 s on 16 vCPUs (Intel Xeon).", "a search for a step's saddles with the learned potential PET-MAD (80 atoms): 893 s on 16 vCPUs (AMD EPYC).", "rev-vdW-DF2 search for a saddle and its ends in our DFT code, with the learned potential PET-MAD choosing the steps, 2 runs (80 atoms): 372 to 606 s each on 16 vCPUs (AMD EPYC).", "rev-vdW-DF2 relaxation of a slab in our DFT code (64 atoms): 21 s on 16 vCPUs (AMD EPYC).", "rev-vdW-DF2 single point on a slab in our DFT code, with a search for lower electronic states, 3 runs (64 to 80 atoms): 12 to 264 s each on 16 vCPUs (AMD EPYC, Intel Xeon).", "r²SCAN+rVV10 single point on a slab in our DFT code, with a search for lower electronic states, 2 runs (64 to 80 atoms): 72 to 117 s each on 16 vCPUs (AMD EPYC).", "optB88-vdW single point on a slab in our DFT code, with a search for lower electronic states, 2 runs (64 to 80 atoms): 21 to 48 s each on 16 vCPUs (AMD EPYC).", "RPBE single point on a slab in our DFT code, with a search for lower electronic states, 2 runs (64 to 80 atoms): 18 to 27 s each on 16 vCPUs (AMD EPYC).", "searches for saddles and their ends with a learned potential, and not DFT (80 atoms): 27 s on one shared H100.", "rev-vdW-DF2 force constants of an adsorbate by finite differences in our DFT code, 3 runs (80 atoms): 284 to 721 s each on 16 vCPUs (AMD EPYC, Intel Xeon)."]}